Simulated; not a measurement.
{"series": "Loss of NH2 from Hf(NH2)ₙ(NMe2)₄₋ₙ as a radical, in the gas", "what_changes": "the number of NH2 ligands, n", "about": "These values are gathered from the members' own records, and the series may have further members that aren't given here. A pair of members is compared in the methods that have both. The methods disagree on it if two put it in opposite orders, each by more than any stated margin, and it's otherwise too close to tell if one is within that margin. Signs are counted likewise. A percentage is null where the mean size is within the margin. Agreement between methods doesn't show that they're right.", "quantities": [{"quantity": "the reaction's enthalpy at 298 K, in kJ/mol", "methods_and_checks": ["Single points, in Gaussian bases, on PBE0-D3(BJ) structures, with shared vibrational and spin–orbit terms. CCSD(T) is in a triple-zeta basis, with MP2's correction to quadruple zeta. A member may never have been made. The check that follows covers only the members that are marked as within it. On 30 measured transition metals' bond enthalpies (nearly all to F, Cl or methyl, and none of them to Zr or Hf), ωB97M-V is off by a mean of 18 kJ/mol (4.8%), and passes the marks that were set beforehand."], "members": [{"member": "Hf(NH2)(NMe2)3", "ωB97M-V": 449.4, "PBE0-D3(BJ)": 428.8, "r²SCAN-D4": 421.6, "ωB97M(2)": 447.3, "CCSD(T)": 442.0}, {"member": "Hf(NH2)2(NMe2)2", "ωB97M-V": 446.5, "PBE0-D3(BJ)": 425.3, "r²SCAN-D4": 418.8, "ωB97M(2)": 444.5, "CCSD(T)": 439.2}, {"member": "Hf(NH2)3(NMe2)", "note": "In PBE0-D3(BJ), Hf(NH2)3(NMe2) keeps 1 stray imaginary mode, of up to 50i cm⁻¹, which pushing the atoms that way didn't remove.", "ωB97M-V": 444.0, "PBE0-D3(BJ)": 423.5, "r²SCAN-D4": 416.9, "ωB97M(2)": 442.8, "CCSD(T)": 438.4}, {"member": "Hf(NH2)4", "ωB97M-V": 444.5, "PBE0-D3(BJ)": 424.6, "r²SCAN-D4": 418.1, "ωB97M(2)": 443.8, "CCSD(T)": 439.9}], "agreement": {"margin": 4.0, "all methods": {"on_each_member's_sign": {"agree": 4, "disagree": 0}, "on_each_pair's_order": {"agree": 0, "disagree": 0, "too_close_to_tell": 6}}, "PBE0-D3(BJ) against ωB97M-V": {"on_each_member's_sign": {"agree": 4, "disagree": 0}, "on_each_pair's_order": {"agree": 2, "disagree": 0, "too_close_to_tell": 4}, "mean_difference": -20.5, "mean_absolute_difference_as_percent_of_the_mean_size": 4.6, "mean_absolute_difference_in_changes_between_members_as_percent_of_their_mean_size": null}, "r²SCAN-D4 against ωB97M-V": {"on_each_member's_sign": {"agree": 4, "disagree": 0}, "on_each_pair's_order": {"agree": 1, "disagree": 0, "too_close_to_tell": 5}, "mean_difference": -27.2, "mean_absolute_difference_as_percent_of_the_mean_size": 6.1, "mean_absolute_difference_in_changes_between_members_as_percent_of_their_mean_size": null}, "ωB97M(2) against ωB97M-V": {"on_each_member's_sign": {"agree": 4, "disagree": 0}, "on_each_pair's_order": {"agree": 1, "disagree": 0, "too_close_to_tell": 5}, "mean_difference": -1.5, "mean_absolute_difference_as_percent_of_the_mean_size": 0.3, "mean_absolute_difference_in_changes_between_members_as_percent_of_their_mean_size": null}, "CCSD(T) against ωB97M-V": {"on_each_member's_sign": {"agree": 4, "disagree": 0}, "on_each_pair's_order": {"agree": 0, "disagree": 0, "too_close_to_tell": 6}, "mean_difference": -6.23, "mean_absolute_difference_as_percent_of_the_mean_size": 1.4, "mean_absolute_difference_in_changes_between_members_as_percent_of_their_mean_size": null}}}, {"quantity": "the length of the bond that breaks, in Å", "methods_and_checks": ["Relaxed in PBE0-D3(BJ), in the DFT code. On 33 measured gas-phase bond lengths, PBE0-D3(BJ) is off by a mean of 0.009 Å (0.5%), and passes the marks that were set beforehand."], "members": [{"member": "Hf(NH2)(NMe2)3", "PBE0-D3(BJ)": 2.049}, {"member": "Hf(NH2)2(NMe2)2", "PBE0-D3(BJ)": 2.044}, {"member": "Hf(NH2)3(NMe2)", "PBE0-D3(BJ)": 2.041}, {"member": "Hf(NH2)4", "PBE0-D3(BJ)": 2.033}]}]}